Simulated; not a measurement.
{"formula": "CaBi2Ta2O9", "space_group": "C2/m", "property": "elastic stiffness", "method": {"name": "r²SCAN, from the stresses under strains of about 1% with the atoms relaxed, at 0 K", "program": "dft", "known_error": "In our tests of r²SCAN on semiconductors and insulators without moments, the bulk modulus was typically 6% from the measured one (167 crystals), and the shear modulus 4%, mostly too high (57)."}, "notes": ["The constants are the independent ones, in Voigt's notation, with x along a and y in the plane of a and b.", "The first three moduli are a polycrystal's, as Hill's means of Reuss's and Voigt's bounds, and they give the sound speeds and the Debye temperature. The hydrostatic bulk modulus is a single crystal's, in the limit of zero pressure. The minimum conductivity is Cahill's estimate of what vibrations alone would carry in the same solid fully disordered, at high temperature, and isn't the crystal's.", "An elastically stable crystal can still have unstable vibrations.", "The values leave out spin–orbit coupling."], "caution": "Some of these results are doubtful; see the notes after them.", "values": {"bulk_modulus_GPa": 84.5, "shear_modulus_GPa": 54.2, "young_modulus_GPa": 134, "poisson_ratio": 0.24, "elastically_stable": true, "elastic_constants_GPa": {"C11": 246, "C12": 89.9, "C13": 34.4, "C22": 235, "C23": 27.8, "C33": 133, "C44": 15.8, "C55": 78.5, "C66": 115, "C15": -36.6, "C25": -23.9, "C35": -49.7, "C46": -20.3}, "density_g_per_cm3": 8.34, "hydrostatic_bulk_modulus_GPa": 67.0, "bulk_modulus_bounds_GPa": [67.0, 102], "shear_modulus_bounds_GPa": [35.6, 72.7], "universal_anisotropy_index": 5.7, "bulk_over_shear_modulus": 1.56, "young_moduli_along_x_y_z_GPa": [201, 200, 101], "linear_compressibilities_along_x_y_z_per_TPa": [2.94, 2.87, 9.12], "longitudinal_sound_speed_km_per_s": 4.34, "transverse_sound_speed_km_per_s": 2.55, "mean_sound_speed_km_per_s": 2.83, "debye_temperature_K": 351, "minimum_lattice_thermal_conductivity_W_per_m_K": 0.92}, "structure": {"cell": {"a": 5.521, "b": 5.521, "c": 12.757, "beta": 99.05}, "sites": [["Ca", "2a", 0, 0, 0], ["Bi", "4i", 0.2511, 0, 0.3995], ["Ta", "4i", 0.4333, 0, 0.8366], ["O", "2b", 0, 0.5, 0], ["O", "4h", 0, 0.2537, 0.5], ["O", "4i", 0.3988, 0, 0.6865], ["O", "8j", 0.1982, 0.2518, 0.8555]], "relaxed_in": "r²SCAN", "starting_structure": "a calculated one from the Materials Project"}, "ground_state": {"method": "r²SCAN", "program": "dft", "energy_above_hull_meV_per_atom": 44, "magnetic_order": "none"}, "notes_on_the_results": {"notes": ["The crystal is so anisotropic that its polycrystal's moduli are only a rough guide.", "The remaining notes are on the crystal's structure and ground state.", "The crystal's relaxation began in space group P-1 with 14 atoms in the primitive cell, and ended within 0.03 Å of the higher symmetry of space group C2/m.", "The crystal lies 44 meV per atom above another structure of this formula, a measured one (COD 1526607) in space group Cmc2_1.", "Without spin–orbit coupling, a wide gap in r²SCAN of an oxide of Bi is typically within about 10% of the measured edge of absorption."]}, "run_times": {"this_property": ["r²SCAN relaxation in a fixed cell for the elastic constants, 13 runs (14 atoms, 96 k-points): from 7 s (1 step) to 24 s (6 steps) on 16 vCPUs (AMD EPYC), summing to 4.0 min."]}}